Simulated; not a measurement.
{"formula": "Ba3GeO5", "space_group": "P4/ncc", "property": "surface energy and band edges", "of": {"face": "(1 0 0)", "termination": "Ba, with O at 0.24 Å beneath it as cut"}, "method": {"name": "r²SCAN on a slab, with HSE06 for the band edges that are marked so", "program": "dft", "known_error": "In our tests on ten faces, ionisation energies were on average 0.4 eV off in HSE06 and 0.8 in r²SCAN, and up to 1.1 and 1.7 too low (MgO), and seven faces' affinities 0.3 and 0.4 eV off on average, and up to 0.9 and 1.2; the surface energy is untested."}, "notes": ["The cut breaks 23.3 Ba–O (2.65 to 3.22 Å) bonds per nm², for the two new faces together.", "The slab is bare and stoichiometric. A learned potential (PET-OMat) chose its cut and starting positions, from which r²SCAN relaxed it, with its middle held. A reconstruction may have been missed.", "The remaining notes are on the crystal's structure and ground state.", "The gap in r²SCAN is typically 20 to 30% too narrow, by our tests."], "caution": "Some of these results are doubtful; see the notes after them.", "values": {"surface_energy_J_per_m2": 0.74, "ionisation_energy_eV": 3.34, "electron_affinity_eV": -0.44, "ionisation_energy_hse06_eV": 4.0, "electron_affinity_hse06_eV": -0.68, "tensile_surface_stress_averaged_over_directions_N_per_m": 0.1, "outer_atoms_move_out_from_slab_middle_A": {"Ba": 0.01}}, "structure": {"origin_choice": 2, "cell": {"a": 7.339, "c": 11.675}, "sites": [["Ba", "4c", 0.25, 0.25, -0.0009], ["Ba", "8f", 0.066, 0.934, 0.25], ["Ge", "4b", 0.75, 0.25, 0], ["O", "4c", 0.25, 0.25, 0.2752], ["O", "16g", 0.0985, 0.6356, 0.4074]], "relaxed_in": "r²SCAN", "starting_structure": "a calculated one from the Materials Project", "slab": {"atoms": 108, "thickness_A": 22.0, "surface_cell": {"a": 7.34, "b": 11.68, "gamma": 90.0}}}, "ground_state": {"method": "r²SCAN", "program": "dft", "energy_above_hull_meV_per_atom": 0, "magnetic_order": "none"}, "notes_on_the_results": {"notes": ["Relaxing moves O atoms by up to 1.0 Å, so the values are of a face that has rearranged, and may no longer end as it was cut.", "The slab's lowest empty level lies 0.9 eV below the crystal's conduction band. It isn't counted as a state of the face, since it is bound by under 0.7 eV, if at all, and so probably spreads into the vacuum.", "Another cut of this face gives 0.78 J/m²."]}, "run_times": {"this_property": ["The learned potential PET-OMat, first guess at the structure, which DFT may not use (36 atoms): 7 s on 4 vCPUs (AMD EPYC).", "The learned potential PET-OMat, screening and relaxations of candidate slabs, 4 runs: from 1.7 min (at most 128 atoms, 1 face) to 11 min (at most 128 atoms, 9 faces) on 16 vCPUs (AMD EPYC), summing to 22 min.", "r²SCAN relaxation in a fixed cell, 8 runs (cell with vacuum): from 23 s (72 atoms, 9 k-points, 5 steps) to 2.8 min (108 atoms, 6 k-points, 7 steps) on 16 vCPUs, summing to 9.1 min.", "r²SCAN single point, 10 runs (cell with vacuum): from 22 s to 1.7 min (both of those: 108 atoms, 6 k-points) on 16 vCPUs, summing to 7.8 min.", "r²SCAN single point, 5 runs (36 atoms): from 26 s (3×3×3 k-mesh) to 61 s (9 k-points, cell with vacuum) on 4 vCPUs (Intel Xeon), summing to 3.4 min.", "r²SCAN single point with band energies, 4 runs (cell with vacuum): from 31 s (72 atoms, 9 k-points, bands at 16 k-points) to 6.8 min (108 atoms, 6 k-points, bands at 17 k-points) on 16 vCPUs, summing to 9.3 min.", "r²SCAN single point with band energies, 2 runs (36 atoms, bands at 1 k-point): 19 s (8 k-points) and 25 s (18 k-points) on 4 vCPUs (Intel Xeon).", "HSE06 single point, 5 runs: from 39 s (36 atoms, 8 k-points) to 3.4 min (72 atoms, 4 k-points, cell with vacuum) on 16 vCPUs, summing to 9.4 min.", "Together these used 16 vCPU-hours.", "These runs were for 4 cuts of its faces together."]}}